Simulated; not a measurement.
{"formula": "Y2Au3Zn", "space_group": "Fmmm", "property": "relaxed structure and formation energy", "method": {"name": "r²SCAN", "program": "our DFT code", "known_error": "On alloys and other crystals with few anions or none in our tests, it missed measured formation enthalpies by 0.05 eV per atom and volumes by 1.5% on average. Its competing phases and elements may have used any of our builds. Put on one zero, their energies agreed within 0.13 meV per atom in nine of ten, but about one magnetic run in fifty ended in another state."}, "notes": ["A learned potential took the relaxation's first steps, and DFT finished it. No distortion of lower symmetry was looked for, except any that an order of spins or orbitals brings, so the crystal may be unstable against one.", "The values with spin–orbit coupling rest on a further run, with no atom moved. All the others leave it out. In our tests on six compounds, our DFT code and VASP differed by 0.01 eV per atom on average in the coupling's effect on the formation energy.", "The hull is built from a list of measured and predicted phases of these elements, in the same method. Most of those were relaxed by a learned potential and then loosely by DFT, which in a few left the potential's cell as it was.", "In our tests the cohesive energies of 22 transition metals missed by 0.4 eV per atom on average, and a compound carries its elements' errors in proportion.", "The states at the Fermi level are averaged over about 0.1 eV.", "A label such as Y1 counts that element's sites, in the structure's order.", "The formation energy is relative to hcp Y (ferromagnetic in r²SCAN, unlike the real metal; the moments lower that metal by about 40 meV per Y atom), fcc Au and hcp Zn.", "Our list of phases has no other structure of this formula, so none was compared."], "structure": {"cell": {"a": 6.915, "b": 9.191, "c": 15.906}, "sites": [["Y", "8f", 0.25, 0.25, 0.25], ["Y", "8g", 0.2468, 0, 0], ["Au", "8i", 0, 0, 0.1723], ["Au", "16m", 0, 0.2394, 0.4136], ["Zn", "8i", 0, 0, 0.3329]], "relaxed_in": "r²SCAN", "before_relaxation": {"source": "a calculated one from the Alexandria database", "space_group": "Fmmm", "cell": {"a": 6.878, "b": 9.344, "c": 16.043}, "sites": [["Y", "8f", 0.25, 0.25, 0.25], ["Y", "8g", 0.2469, 0, 0], ["Au", "8i", 0, 0, 0.1714], ["Au", "16m", 0, 0.2397, 0.4133], ["Zn", "8i", 0, 0, 0.333]]}}, "values": {"formation_energy_eV_per_atom": -0.798, "energy_above_hull_meV_per_atom": 36, "cohesive_energy_eV_per_atom": 4.13, "band_gap_eV": 0.0, "states_at_fermi_level_per_eV_per_atom": 0.68, "unenhanced_sommerfeld_coefficient_mJ_per_K2_per_mol_of_atoms": 1.59, "density_g_per_cm3": 10.96, "volume_Å3_per_atom": 21.06, "magnetic_order": "none", "formation_energy_with_spin_orbit_eV_per_atom": -0.829, "band_gap_with_spin_orbit_eV": 0.0, "states_at_fermi_level_with_spin_orbit_per_eV_per_atom": 0.62, "dimensions_of_bonding": 3, "is_polar": false, "nearest_neighbours_Å": {"Au–Zn": 2.55, "Y–Au": 3.13}, "neighbours": {"Y1": "8 Au at 3.13 Å, 4 Zn at 3.16 Å and 2 Y at 3.46 Å", "Y2": "10 Au (4 at 3.13, 2 at 3.23 and 4 at 3.25 Å), 2 Zn at 3.18 Å and 2 Y at 3.41 and 3.50 Å", "Au1": "1 Zn at 2.55 Å, 2 Au at 2.76 Å and 6 Y (4 at 3.13 and 2 at 3.23 Å)", "Au2": "1 Zn at 2.55 Å, 2 Au at 2.75 and 2.76 Å and 6 Y (4 at 3.13 and 2 at 3.25 Å)", "Zn": "3 Au at 2.55 Å and 6 Y (4 at 3.16 and 2 at 3.18 Å)"}, "lowest_mixture_of_other_formulas": [{"formula": "YAu2", "space_group": "I4/mmm", "share_of_atoms": 0.5, "formation_energy_eV_per_atom": -0.919, "structure_is_from": "the Materials Project"}, {"formula": "YAuZn", "space_group": "Pnma", "share_of_atoms": 0.5, "formation_energy_eV_per_atom": -0.749, "structure_is_by_analogy": true}], "energy_above_that_mixture_meV_per_atom": 36}, "notes_on_the_results": {"notes": ["No lower state came from starting with parallel or opposed spins."]}, "run_times": {"relaxation_and_ground_state": ["The learned potential PET-MAD, first guess at the structure, which DFT may not use (12 atoms): 14 s on 4 vCPUs (AMD EPYC).", "Our DFT code, r²SCAN single point, 6 runs (12 atoms): from 18 s (45 k-points, spin-polarised) to 47 s (144 k-points, spin-polarised, light settings) on 4 vCPUs (Intel Xeon), summing to 3.1 min.", "Our DFT code, r²SCAN single point, 5 runs: from 13 s (12 atoms, 384 k-points) to 36 s (24 atoms, 72 k-points, spin-polarised, light settings) on 16 vCPUs, summing to 1.9 min.", "Our DFT code, r²SCAN relaxation, 2 runs (12 atoms, 4 steps): 23 s (384 k-points) and 24 s (189 k-points) on 16 vCPUs.", "Our DFT code, r²SCAN single point with band energies (12 atoms, 189 k-points, bands at 177 k-points): 23 s on 16 vCPUs (Intel Xeon).", "Our DFT code, r²SCAN single point with density of states (12 atoms, 75 k-points, 600-point k-mesh for the density of states): 15 s on 16 vCPUs (Intel Xeon).", "Our DFT code, r²SCAN+SOC single point with density of states (12 atoms, 75 k-points, 600-point k-mesh for the density of states): 44 s on 16 vCPUs (Intel Xeon).", "Together these used 79 vCPU-minutes."]}}